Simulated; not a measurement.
{"formula": "Ba4HfRu3O12", "space_group": "R-3m", "property": "surface energy and band edges", "of": {"face": "(1 0 -1 1)", "terminations": ["Ba, with O at 0.08 Å beneath it as cut", "Hf, with Ba at 0.64 Å beneath it as cut"]}, "method": {"name": "r²SCAN on a slab, with HSE06 for the band edges that are marked so", "program": "dft", "known_error": "Magnets with a gap are untested, and on ten faces of other crystals ionisation energies were on average 0.8 eV too low in r²SCAN and 0.4 eV off in HSE06, and up to 1.7 and 1.1 too low."}, "notes": ["The slab was started in the crystal's magnetic order, and no other was tried at the face.", "The moments are sizes, for each element's outermost atoms, however deep those lie. Each is within a sphere whose radius is about 0.4 of its atom's shortest bond, so a change in that bond at the face changes the value by that alone.", "The cut breaks 24.7 Ba–O (2.82 to 3.06 Å) and 5.3 Hf–O (2.07 Å) bonds per nm², for the two new faces together.", "The slab's two sides differ, so its energy and stress are their means, and any pair of numbers is in the order of the terminations.", "The slab's atoms weren't shaken in DFT, so any distortion that orders the orbitals at the face may have been missed. In our tests with a U on six faces whose ions have a choice of orbitals, shaking lowered two surface energies, by 12 and 23%.", "The slab is bare and stoichiometric. A learned potential (PET-OMat) chose its cut and starting positions, from which r²SCAN relaxed it, with its middle held. A reconstruction may have been missed.", "The values leave out spin–orbit coupling.", "The remaining notes are on the crystal's structure and ground state.", "The magnetic orders were compared without spin–orbit coupling, which is strong on Ru, and can change which is lowest.", "r²SCAN can choose the wrong magnetic order, or give one to a crystal that really has none."], "caution": "The crystal's structure or ground state is in some doubt; see the notes after the results.", "structure": {"cell": {"a": 5.8, "c": 28.844}, "sites": [["Ba", "6c", 0, 0, 0.1288], ["Ba", "6c", 0, 0, 0.2867], ["Hf", "3a", 0, 0, 0], ["Ru", "3b", 0, 0, 0.5], ["Ru", "6c", 0, 0, 0.4125], ["O", "18h", 0.1553, 0.8447, 0.4555], ["O", "18h", 0.1641, 0.8359, 0.6259]], "relaxed_in": "r²SCAN", "starting_structure": "a guess, made by putting other elements into another crystal's structure, and relaxing or resizing it with learned potentials", "slab": {"atoms": 200, "thickness_A": 24.7, "surface_cell": {"a": 10.18, "b": 11.6, "gamma": 106.5}}}, "values": {"mean_surface_energy_J_per_m2": 1.34, "ionisation_energy_eV": [3.24, 3.63], "electron_affinity_eV": [2.89, 3.29], "ionisation_energy_hse06_eV": [3.98, 4.79], "electron_affinity_hse06_eV": [2.62, 3.43], "mean_tensile_surface_stress_averaged_over_directions_N_per_m": 0.4, "outer_atoms_move_out_from_slab_middle_A": [{"Ba": -0.19}, {"Hf": -0.18}], "moment_within_spheres_of_topmost_atoms_μB": [{"Ru": 1.28}, {"Ru": 0.76}], "their_moment_within_spheres_in_the_crystal_μB": [{"Ru": 1.12}, {"Ru": 1.12}]}, "ground_state": {"method": "r²SCAN", "program": "dft", "energy_above_hull_meV_per_atom": 0, "magnetic_order": "antiferromagnetic", "kind_of_order_is_decided_in_this_method": false}, "notes_on_the_results": {"notes": ["Another cut of this face gives 1.34 J/m².", "The remaining notes are on the crystal's structure and ground state.", "The magnetic order is undecided, since the states that were compared may fill their orbitals differently.", "Without a U, the gap in r²SCAN of a compound with moments on an open d shell can be several times too narrow."]}, "run_times": {"this_property": ["The learned potential PET-OMat, first guess at the structure, which DFT may not use (40 atoms): 10 s on 4 vCPUs (Intel Xeon).", "The learned potential PET-OMat, screening and relaxations of candidate slabs, 5 runs: from 13 s (at most 96 atoms) to 9.3 min (at most 200 atoms, 9 faces) on 16 vCPUs, summing to 18 min.", "r²SCAN relaxation in a fixed cell, 7 runs (spin-polarised, cell with vacuum): from 2.5 min (80 atoms, 12 k-points, 7 steps) to 30 min (120 atoms, 6 k-points, 13 steps) on 16 vCPUs, summing to 1.8 h.", "r²SCAN relaxation in a fixed cell, 2 runs (16 k-points, spin-polarised, cell with vacuum): 34 min (200 atoms, 7 steps) and 37 min (120 atoms, 15 steps) on 32 vCPUs (Intel Xeon).", "r²SCAN single point, 16 runs (spin-polarised): from 36 s (40 atoms, 60 k-points) to 30 min (200 atoms, 9 k-points, cell with vacuum) on 16 vCPUs, summing to 2.0 h.", "r²SCAN single point, 2 runs (30 k-points, spin-polarised, cell with vacuum): 28 min (120 atoms) and 42 min (200 atoms) on 32 vCPUs (Intel Xeon).", "r²SCAN single point with band energies, 5 runs (spin-polarised): from 22 s (40 atoms, 12 k-points, bands at 1 k-point) to 36 min (200 atoms, 9 k-points, bands at 14 k-points, cell with vacuum) on 16 vCPUs (Intel Xeon), summing to 63 min.", "r²SCAN single point with band energies (200 atoms, 30 k-points, bands at 14 k-points, spin-polarised, cell with vacuum): 77 min on 32 vCPUs (Intel Xeon).", "HSE06 single point with band energies (40 atoms, 12 k-points, bands at 6 k-points, spin-polarised): 2.7 min on 32 vCPUs (Intel Xeon).", "HSE06 single point, 2 runs (80 atoms, 6 k-points, spin-polarised, cell with vacuum): 24 to 50 min each on 16 vCPUs (Intel Xeon).", "HSE06 single point, 2 runs (120 atoms, 4 k-points, spin-polarised, cell with vacuum): 27 to 39 min each on 32 vCPUs (Intel Xeon).", "Together these used 254 vCPU-hours.", "These runs were for 4 cuts of its faces together."]}}